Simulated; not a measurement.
{"formula": "LiCa2PuO6", "space_group": "P2_1/c", "property": "relaxed structure and formation energy", "method": {"name": "r²SCAN+U (U = 1 eV on Pu)", "program": "dft", "known_error": "On 18 oxides and halides of Np and Pu in our tests, each left out of the fit of its elements' energies, it missed measured formation enthalpies by 0.04 eV per atom on average, but, partly against estimated enthalpies, it put some halides 0.05 to 0.27 too low."}, "notes": ["A learned potential took the relaxation's first steps, and DFT finished it. No distortion of lower symmetry was looked for, except any that an order of spins or orbitals brings, so the crystal may be unstable against one.", "The values with spin–orbit coupling rest on a further run, with no atom moved and the spins started along c. All the others leave it out.", "The hull is built from a list of measured and predicted phases of these elements, in the same method. Most of those were relaxed by a learned potential and then loosely by DFT, which in a few left the potential's cell as it was.", "The energies of the metals with a U, and of O₂, F₂ and Cl₂, each have a shift that is fitted to measured formation enthalpies.", "The density takes Pu's mass number as 244.", "A label such as O1 counts that element's sites, in the structure's order.", "The formation energy is relative to bcc Li, fcc Ca, Pu's fitted energy and O₂'s fitted energy.", "Our list of phases has no other structure of this formula, so none was compared.", "The moments on plutonium are the spins alone, without the orbital moment, which opposes the spin and is usually as large or larger. The real moments on plutonium, and their order, may be quite different, or they may vanish.", "Plutonium has no stable isotope, so this crystal is radioactive.", "The formation energy isn't corrected for spin–orbit coupling.", "In our tests on NpO₂ and PuO₂, the gap in r²SCAN+U was 0.9 to 1.4 eV too narrow (against the measured gaps in McCleskey et al., J. Appl. Phys. 113, 013515, 2013).", "With spin–orbit coupling a gap in r²SCAN+U is usually too narrow, so it needn't be nearer the real one than the gap without.", "r²SCAN+U can choose the wrong magnetic order, or give one to a crystal that really has none."], "caution": "Some of these results are doubtful; see the notes after them.", "values": {"formation_energy_eV_per_atom": -2.805, "energy_above_hull_meV_per_atom": 9, "band_gap_eV": 2.06, "gap_is_direct": false, "least_direct_gap_eV": 2.28, "density_g_per_cm3": 5.65, "volume_Å3_per_atom": 12.56, "magnetic_order": "ferromagnetic", "kind_of_order_is_decided_in_this_method": false, "net_moment_μB_per_formula_unit": 1.0, "band_gap_with_spin_orbit_eV": 1.75, "dimensions_of_bonding": 3, "is_polar": false, "nearest_neighbours_Å": {"Pu–O": 1.98, "Li–O": 2.14, "Ca–O": 2.33}, "neighbours": {"Li": "6 O (2 at 2.14, 2 at 2.18 and 2 at 2.21 Å) [LiO₆ octahedron, angles 85 to 95°]", "Ca": "8 O at 2.33 to 2.98 Å [1 more O at 3.34 Å]", "Pu": "6 O (2 at 1.98 and 4 at 2.00 Å) [PuO₆ octahedron]", "O1": "1 Pu at 2.00 Å, 1 Li at 2.14 Å and 3 Ca (1 at 2.36, 1 at 2.61 and 1 at 2.72 Å)", "O2": "1 Pu at 2.00 Å, 1 Li at 2.18 Å and 3 Ca (1 at 2.36, 1 at 2.52 and 1 at 2.98 Å)", "O3": "1 Pu at 1.98 Å, 1 Li at 2.21 Å and 2 Ca at 2.33 and 2.38 Å"}, "shortest_distances_of_other_pairs_Å": {"Li–Ca": 3.17, "Ca–Pu": 3.25, "Ca–Ca": 3.82, "Li–Pu": 3.96}, "lowest_mixture_of_other_formulas": [{"formula": "Ca3PuO6", "space_group": "R-3", "share_of_atoms": 0.4, "formation_energy_eV_per_atom": -3.153, "structure_is_by_analogy": true}, {"formula": "Ca2PuO5", "space_group": "P2_1/c", "share_of_atoms": 0.32, "formation_energy_eV_per_atom": -3.091, "structure_is_by_analogy": true}, {"formula": "Li5PuO6", "space_group": "C2/m", "share_of_atoms": 0.24, "formation_energy_eV_per_atom": -2.348, "structure_is_from": "Alexandria"}, {"formula": "O2", "share_of_atoms": 0.04}], "energy_above_that_mixture_meV_per_atom": 9}, "structure": {"cell": {"a": 5.536, "b": 5.729, "c": 9.536, "beta": 123.81}, "sites": [["Li", "2a", 0, 0, 0], ["Ca", "4e", 0.2216, 0.0599, 0.7428], ["Pu", "2d", 0.5, 0, 0.5], ["O", "4e", 0.1594, 0.1915, 0.4502], ["O", "4e", 0.2469, 0.7163, 0.4336], ["O", "4e", 0.3768, 0.0463, 0.2627]], "relaxed_in": "r²SCAN+U (U = 1 eV on Pu)", "before_relaxation": {"source": "a calculated one from the Alexandria database", "space_group": "P2_1/c", "cell": {"a": 5.585, "b": 5.768, "c": 9.7, "beta": 123.31}, "sites": [["Li", "2a", 0, 0, 0], ["Ca", "4e", 0.2174, 0.0578, 0.7412], ["Pu", "2d", 0.5, 0, 0.5], ["O", "4e", 0.1616, 0.1944, 0.4498], ["O", "4e", 0.2405, 0.7195, 0.4285], ["O", "4e", 0.3866, 0.0514, 0.2674]]}}, "notes_on_the_results": {"notes": ["The lowest orders that were compared lie within 1 meV per magnetic atom of each other, so in this method the crystal would order only below about 10 K, if at all, unless other pairs of spins couple more strongly.", "Through its 6 O, Li shares faces with 2 Ca, edges with 4 Ca, and corners with 2 Ca and 6 Pu. Through its 8 O, Ca shares faces with 1 Li and 1 Pu, edges with 2 Li, 4 Ca and 2 Pu, and corners with 1 Li, 6 Ca and 1 Pu. Through its 6 O, Pu shares faces with 2 Ca, edges with 4 Ca, and corners with 6 Li and 2 Ca.", "The magnetic order is undecided, since the lowest states are too close to rank with confidence.", "The gap depends on the order: in r²SCAN+U and on the same k-points, another state, with opposed spins and no net moment, has a gap that is 0.12 eV wider.", "Occupations of the f shells' natural orbitals, out of 1 for each spin, with U = 1 eV on Pu: Pu, majority 0.99, 0.53, 0.52, 0.51, 0.22 × 2, 0.21 and minority 0.38, 0.36 × 2, 0.20 × 2, 0.19, 0.00. These 5f orbitals are found without spin–orbit coupling, which would mix them, so the real states are combinations of them.", "The electrons with a U may settle in several states, and this is the lowest that a search found in this cell.", "The band gap runs from the top of the valence bands at the zone-boundary point k = (0.5, 0, 0) in the minority spin to the bottom of the conduction bands at Γ in the other. The least direct gap within one spin lies at the zone-boundary point k = (0.5, 0, 0). Here k is in the reciprocal axes of the conventional cell."]}, "run_times": {"relaxation_and_ground_state": ["The learned potential PET-OMat, first guess at the structure, which DFT may not use (20 atoms): 9 s on 4 vCPUs (AMD EPYC).", "r²SCAN+U single point, 8 runs (20 atoms): from 18 s (36 k-points, light settings) to 90 s (36 k-points, spin-polarised) on 4 vCPUs (Intel Xeon), summing to 5.7 min.", "r²SCAN+U single point, 12 runs (spin-polarised): from 14 s (20 atoms, 36 k-points, light settings) to 3.3 min (40 atoms, 80 k-points) on 16 vCPUs, summing to 11 min.", "r²SCAN+U search for the lowest filling of the orbitals, 2 runs (20 atoms, 12 k-points, spin-polarised, light settings): 29 s to 2.4 min each on 4 vCPUs (Intel Xeon).", "r²SCAN+U relaxation (20 atoms, 36 k-points, spin-polarised, 10 steps): 1.7 min on 16 vCPUs (Intel Xeon).", "r²SCAN+U single point with band energies, 4 runs (20 atoms, spin-polarised): from 25 s (24 k-points, bands at 13 k-points) to 81 s (160 k-points, bands at 28 k-points) on 16 vCPUs, summing to 3.6 min.", "r²SCAN+U+SOC single point with band energies, 2 runs (20 atoms, 24 k-points): 1.8 min (bands at 13 k-points) and 16 min (with a search for the band edges over many further k-points) on 16 vCPUs (Intel Xeon).", "Together these used 9.6 vCPU-hours."]}}